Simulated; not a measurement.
{"property": "adsorption energy", "adsorbate": "acetone", "adsorbate_name": "acetone", "adsorbate_formula": "C3H6O", "surface": "bare Ru(0001)", "series": ["Adsorption of aldehydes and ketones on bare Ru(0001), changing the groups on the carbonyl", "Adsorption of acetone on the close-packed faces of bare metals, changing the metal", "Adsorption of acetone on the metals, nitrides and oxides that meet in selective deposition, changing the surface", "Adsorption of acetone on Ru(0001), changing how the surface is ended"], "definition": "The energy of the slab with one adsorbate, less those of the relaxed clean slab and the free adsorbate, so that a negative one means binding. It has no zero-point, thermal or spin–orbit term.", "method": "Plane-wave PAW DFT, with a dipole correction and Gaussian smearing of 0.2 eV, extrapolated to none. r²SCAN+rVV10 relaxed the slabs at a cutoff of 570 eV with a shifted 2×2 mesh, and their energies are single points with a shifted 3×3 mesh. rev-vdW-DF2 and vdW-DF2 each relaxed the lowest structure and its references again, with no search of its own (so a looser form may be lower in it) and with the slab scaled to its own lattice, at 510 eV (570 for vdW-DF2). The free adsorbate is in a box, at Γ with 0.01 eV of smearing, relaxed from a conformer that the learned potential OrbMol chose. The DFT code's cutoffs are the middle of a smooth edge, and its single points have its search for lower electronic states. The slab's runs have no spin.", "slab": "The slab was cut from the bulk crystal, with 4 atomic layers. The lowest 2 are held at the bulk's places. Its cell has 64 Ru, and one adsorbate on one side, which is 0.99 per nm².", "search": "The learned potential PET-MAD with D3 and another learned potential proposed poses from 240 starts and 48 further moves. DFT took a few steps in 10 trials, and went on to relax 4. The search was for the whole molecule, and didn't look for its reactions, whose products may lie much lower. Starts were put in contact, so a barrier may lie between the gas and a structure here.", "known_errors": "Against 16 measured energies of NH₃ and small organic molecules on Cu, Ag, Au and Pt, r²SCAN+rVV10 failed our check. It missed them by 0.22 eV on average (31% of their mean), always binding too strongly, and changes between like cases by 0.22 eV (42%). The other methods' errors in the energies were 11% in rev-vdW-DF2, 34% in vdW-DF2 and 55% in RPBE (4 cases). Against the RPA on its own structures, on Cu, Ru, Mo and TiN, r²SCAN+rVV10 bound molecules more strongly by 0.42 eV on average (44%, in 38 cases), and atoms and radicals by 0.45 eV (12%, in 17). rev-vdW-DF2 did so by 21% and 13%. In 70 random cases, two searches that were at least as thorough as this one differed by over 0.05 eV in five (by up to 1.2 eV, or about 50%), and in a sixth only one of them found a minimum with the molecule whole. So a lower structure is missed in a few per cent or more. In 25 cases, 1.3 to 2 times the area moved the energy by 0.02 eV on average (1%), and 0.19 at most. On ten metallic faces two more held layers moved CO's and O's energies by 0.06 eV on average (2%), and by 0.13 at most.", "adsorption_energy_eV": {"r²SCAN+rVV10": -1.29, "rev-vdW-DF2": -1.04, "vdW-DF2": -0.38}, "agreement": "The 3 functionals agree on the sign. They span 0.91 eV, or 71% of r²SCAN+rVV10's value.", "log10_of_the_desorption_rate_per_s": {"about": "Only an estimate, which takes the binding energy for the barrier. Its prefactor of 1e16 per second is assumed, and could be off by two or three powers of ten. Each 0.1 eV of error in the energy is about another, and r²SCAN+rVV10 mostly binds too strongly, so the true rate is probably higher, and may lie outside the range. A reaction may come first.", "150 °C": {"r²SCAN+rVV10": 1, "range_over_the_functionals": [1, 11]}, "300 °C": {"r²SCAN+rVV10": 5, "range_over_the_functionals": [5, 13]}}, "in_r²SCAN+rVV10": {"geometry": {"about": "A bond here is a distance within 0.4 Å of the sum of two covalent radii, or 0.3 Å with H.", "binding": "1 of its C is bonded to 1 Ru of the surface; its O is bonded to 3 Ru of the surface.", "bonds_to_the_surface": {"adsorbate C (which had bonds to 2 C and 1 O) to surface Ru": {"ang": [2.12], "bond_index_ICOBI": [0.55]}, "adsorbate O (which had bonds to 1 C) to surface Ru": {"ang": [2.13, 2.19, 2.2], "bond_index_ICOBI": [0.28, 0.23, 0.23]}}, "height_of_its_lowest_O_over_the_outermost_Ru_ang": 1.51, "its_most_changed_bonds_free_and_adsorbed_ang": {"C–O": [[1.21, 1.4]], "C–H": [[1.087, 1.1], [1.087, 1.1], [1.092, 1.098], [1.093, 1.098]]}, "angles_free_and_adsorbed_deg": {"at its bonded C": [[116.2, 121.9, 121.9], [113.4, 113.4, 115.1]]}, "largest_move_in_the_slab_but_for_H_ang": {"Ru": 0.09}, "shortest_distance_to_its_periodic_images_ang": 6.48}, "parts_of_the_energy_eV": {"straining_the_slab": 0.15, "straining_the_adsorbate": 1.7, "between_its_periodic_images_without_the_slab": 0.0, "joining_the_two_in_those_shapes": -3.14}, "rVV10's_term_within_the_whole_eV": -0.48, "bader_charges_e": {"net_on_the_adsorbate's_atoms": -0.54, "at_its_closest_bonds_before_and_after": {"adsorbate C (which had bonds to 2 C and 1 O)": [1.08, 0.39], "adsorbate O (which had bonds to 1 C)": [-1.19, -1.06], "surface Ru": [-0.06, 0.17]}}, "dipole_of_the_free_adsorbate_debye": 3.07, "work_function_clean_and_covered_eV": [5.15, 4.36], "d_band_centre_of_the_clean_site_from_the_fermi_level_eV": {"Ru": -1.59}, "other_relaxed_structures": [{"binding": "1 of its C is bonded to 1 Ru of the surface; its O is bonded to 2 Ru of the surface.", "closest_bonds": ["adsorbate C (which had bonds to 2 C and 1 O) to surface Ru, 2.13 Å", "adsorbate O (which had bonds to 1 C) to surface Ru, 2.16 Å"], "energy_from_the_same_zero_eV": -1.29}, {"binding": "Its O is bonded to 1 Ru of the surface.", "closest_bonds": ["adsorbate O (which had bonds to 1 C) to surface Ru, 2.13 Å"], "energy_from_the_same_zero_eV": -1.06}], "structure": {"about": "In Å, from the slab's nearest atom, with z along the outward normal.", "cell_ang": [[10.788, 0.0, 0.0], [-5.394, 9.343, 0.0], [0.0, 0.0, 27.0]], "adsorbate": ["C 1.27 -0.05 2.85", "C 0.00 -0.34 2.09", "C -1.27 -0.07 2.85", "O 0.01 -1.58 1.44", "H 1.35 1.01 3.06", "H 1.28 -0.61 3.79", "H 2.16 -0.37 2.28", "H -1.27 -0.63 3.80", "H -2.15 -0.39 2.29", "H -1.36 0.99 3.07"], "nearest_atoms_of_the_slab": ["Ru 0.00 0.00 0.00", "Ru 1.39 -2.40 -0.05", "Ru -1.39 -2.40 -0.05", "Ru 2.74 -0.01 -0.09", "Ru -2.73 -0.02 -0.09", "Ru 1.36 2.32 -0.08", "Ru -1.35 2.32 -0.08", "Ru 0.00 -4.75 -0.09", "Ru 0.01 -1.61 -2.17", "Ru -4.05 -2.38 -0.08", "Ru 4.05 -2.38 -0.08"]}}, "as_the_other_functionals_relaxed_it": {"rev-vdW-DF2": {"lattice_longer_by_percent": 0.5, "bond_from_its_C_to_Ru_ang": 2.14}, "vdW-DF2": {"lattice_longer_by_percent": 3.6, "bond_from_its_C_to_Ru_ang": 2.23}}, "orbital_levels_from_the_vacuum_eV": {"about": "An empty level within 1.2 eV of the vacuum is left out.", "r²SCAN+rVV10": {"free_adsorbate": {"highest_filled": -5.9, "lowest_empty": -1.28}}}, "runs_below": "They are those on the slab with its adsorbate, and any that ran out of memory. The references' had like inputs, and are left out with their warnings. The first steps were stopped after six on purpose, which the DFT code can call a failure.", "run_times": ["relaxations with a learned potential, and not DFT (74 atoms): 28 s on one shared H100.", "search for poses with the learned potential PET-MAD-S 1.6.0 and D3 (74 atoms): 1,288 s on 16 vCPUs (AMD EPYC).", "r²SCAN+rVV10 first steps from several poses in the DFT code, 3 runs (74 atoms): 519 to 1,113 s each on 8 vCPUs (AMD EPYC).", "r²SCAN+rVV10 relaxation, 2 runs (74 atoms): 120 to 132 s each on 8 vCPUs (AMD EPYC).", "r²SCAN+rVV10 single point, 5 runs (74 atoms): 383 to 773 s each on 8 vCPUs (AMD EPYC).", "rev-vdW-DF2 relaxation (74 atoms): 186 s on 8 vCPUs (AMD EPYC).", "rev-vdW-DF2 single point (74 atoms): 107 s on 8 vCPUs (AMD EPYC).", "vdW-DF2 relaxation (74 atoms): 355 s on 8 vCPUs (AMD EPYC).", "vdW-DF2 single point (74 atoms): 111 s on 8 vCPUs (AMD EPYC)."]}